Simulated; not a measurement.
{"formula": "CuC10N3H9Cl2", "space_group": "C2", "property": "band gap and magnetic moments under pressure", "method": {"name": "r²SCAN+rVV10, from cells of slightly less and more volume with the shape and atoms relaxed, at 0 K", "program": "dft", "known_error": "In our tests of r²SCAN on nine mostly stiff crystals without moments, the gap's dE/d ln V was on average 1.0 eV from the measured one and its dE/dP 7 meV per GPa, though a soft crystal's error per GPa can be many times that, and those tests say nothing of a magnet's slopes."}, "notes": ["Its molecules, chains or layers are only weakly bound to one another, so the modulus, and any slope per GPa, is rough.", "The remaining notes are on the crystal's structure and ground state.", "r²SCAN binds monovalent Cu in halides too weakly against divalent Cu and the metal, by 0.3 to 0.5 eV for each Cu atom in our tests against measurement. So it makes the real CuCl, CuBr and CuI unstable, and halides with less Cu too stable.", "Without a U, the gap in r²SCAN+rVV10 of a compound with moments on an open d shell can be several times too narrow.", "r²SCAN+rVV10 can choose the wrong magnetic order, or give one to a crystal that really has none."], "caution": "Some of these results are doubtful; see the notes after them.", "structure": {"cell": {"a": 14.042, "b": 7.662, "c": 4.98, "beta": 94.01}, "sites": [["Cu", "2a", 0, 0.0024, 0], ["C", "4c", 0.0589, 0.6546, 0.2012], ["C", "4c", 0.1048, 0.541, 0.39], ["C", "4c", 0.1292, 0.893, 0.423], ["C", "4c", 0.1633, 0.6093, 0.5971], ["C", "4c", 0.1759, 0.7895, 0.6155], ["N", "2a", 0, 0.5821, 0], ["N", "4c", 0.0715, 0.8283, 0.2184], ["H", "2a", 0, 0.449, 0], ["H", "4c", 0.0926, 0.4019, 0.3704], ["H", "4c", 0.1358, 0.0336, 0.4285], ["H", "4c", 0.1978, 0.523, 0.7462], ["H", "4c", 0.2205, 0.8487, 0.7763], ["Cl", "4c", 0.1169, 0.1944, 0.9356]], "relaxed_in": "r²SCAN+rVV10", "starting_structure": "a measured one from the Crystallography Open Database"}, "values": {"gap_slope_with_pressure_meV_per_GPa": -40.9, "gap_slope_with_log_volume_eV": 0.57, "least_direct_gap_slope_with_log_volume_eV": 0.86, "log_moment_slope_with_log_volume": null, "hydrostatic_bulk_modulus_GPa": 13.8}, "ground_state": {"method": "r²SCAN+rVV10", "program": "dft", "energy_above_hull_meV_per_atom": 228, "band_gap_eV": 0.99, "magnetic_order": "ferromagnetic", "kind_of_order_is_decided_in_this_method": false}, "notes_on_the_results": {"notes": ["With 2% less and more volume (steps of 0.02 in ln V), and the shape and atoms relaxed, in the same magnetic order, the pressure changes by +0.30 and −0.25 GPa, which is a bulk modulus of 13.8 GPa. Each 1% of volume changes a by 0.55%, b by 0.16% and c by 0.33%, and the angles too.", "The r²SCAN+rVV10 gap changes by −12 meV when squeezed and by +10 meV when stretched, so dE/d ln V is 0.57 eV and dE/dP is −40.9 meV per GPa.", "The least direct gap changes by −17 meV when squeezed and by +17 meV when stretched, so its dE/d ln V is 0.86 eV and its dE/dP is −61.8 meV per GPa.", "The moments are too weak for a slope, at 0.046 μB per atom. From the squeezed cell to the stretched one, the integral of the spin density's size is 0.046, 0.046 and 0.046 μB per atom.", "A slope of under 1 eV in the volume is within the method's error, so even its sign is unsure.", "The remaining notes are on the crystal's structure and ground state.", "Its volume ends 6% smaller than in the measured structure from which it began. The calculation leaves out thermal and zero-point expansion.", "The magnetic order is undecided, since the lowest states are too close to rank with confidence.", "The gap depends on the order: in r²SCAN+rVV10 and on the same k-points, another state, with opposed spins and no net moment, has a gap that is 0.06 eV wider."]}, "run_times": {"this_property": ["r²SCAN+rVV10 relaxation in a fixed cell, 9 runs (25 atoms, 144 k-points, spin-polarised): from 27 s (2 steps) to 3.2 min (6 steps) on 16 vCPUs, summing to 13 min.", "r²SCAN+rVV10 single point with band energies, 3 runs (25 atoms, 144 k-points, spin-polarised): from 38 s to 59 s (both of those: bands at 39 k-points) on 16 vCPUs (Intel Xeon), summing to 2.5 min.", "Together these used 4.2 vCPU-hours."]}}